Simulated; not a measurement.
{"fragment": "SiH2Cl2", "formula": "SiH2Cl2", "covered_by": "acac*, 3 in the cell, or 1.9 a nm²", "abbreviations": {"acac": "acetylacetonate, C5H7O2"}, "face": "NiSi(111)", "about": "Part of a network of reactions for the thermal atomic layer deposition of NiSi on itself. The slab was cut from the crystal at rev-vdW-DF2's lattice (a = 5.156, b = 3.364, c = 5.600 Å), and is 8.2 Å thick, with its lowest 57% of atoms held and Ni and Si outermost. In rev-vdW-DF2 it had the lowest surface energy, by only 1 to 3%, of 39 endings of 9 low-index faces that aren't polar, each in its smallest cell, at chemical potentials midway between those of the film's equilibria with its two neighbouring solids. In rev-vdW-DF2's tests of this slab with Cl, CO and an adatom, a finer k-mesh than the energies' moved an energy of adsorption by up to 0.01 eV (0.8%), a wider cell (where the site was the same) by 0.009 eV (0.7%), and more held layers by 0.03 eV (2.3%), where the percentages are of those energies' mean size.", "method": "Plane-wave PAW DFT in our DFT code. rev-vdW-DF2 made the structures and vibrations, from starts that learned potentials proposed, and r²SCAN+rVV10, optB88-vdW and RPBE are single points on those structures. optB88-vdW is close kin to rev-vdW-DF2, so their agreement shows little. RPBE has no dispersion, so it binds large fragments too weakly, to the slab and to each other. A star marks what is adsorbed. Energies are electronic, with no zero-point energy unless they say so. PET-MAD ran with D3 dispersion. The slab is Ni56Si64, with its lowest 68 atoms held, in a cell of 1.54 nm² by 27.5 Å, with a dipole correction. Its k-mesh is 2×2 shifted for structures and 3×3 shifted for energies, which are extrapolated from a Gaussian smearing of 0.2 eV. Each energy had a search for lower electronic states. rev-vdW-DF2's also tested for a magnet, and the other methods have spin only where it found one. In a bond or a structure the slab's atoms are marked (s) and the layer's (l), and z is from the slab's highest atom under the layer alone. Atoms count as bonded within 1.22 times the sum of their covalent radii plus 0.1 Å, and hollows of different stacking aren't told apart. Wavenumbers are with the slab held still, so by the reduced mass the stretch of a bond to one of its atoms is too low, by up to about half where that atom is much the lighter. The layer is held still too, so the stretch of a heavy atom's bond to one of its light atoms can be several times too low. The layer's copies are spectators, and whatever the equation names is added to them. Every structure has that same count, which stay whole on the slab but are arranged anew, and its energy is taken against the layer alone, as its own search arranged it, which needn't be the lowest way. What is added can squeeze the spectators into the rest of a small cell, which can cost more than on a wide face at this coverage. Only a metal atom that is added, bare or in a complex, may bond to spectators, and not if one of its ligands is their like. Any other bond to one counts as another species, and so as another step. Whether such a layer would form, or last at a process's temperature, isn't tested here.", "the_layer_alone_in_rev-vdW-DF2": {"copies_by_their_bonds": {"C to 1 Ni; C to 1 Si; O to 1 Si (×2)": 2, "C to 1 Si (×2); O to 1 Ni; O to 1 Si": 1}}, "known_errors": ["Against 9 binding energies of H, O and small molecules on Ru, Rh and Ir, derived from measurements, the mean absolute error was 0.33 eV (29% of the mean size) in rev-vdW-DF2, 0.49 (43%) in r²SCAN+rVV10, 0.33 (29%) in optB88-vdW and 0.29 (25%) in RPBE. In rev-vdW-DF2, all of them were too strong. RPBE's error is mostly that of NH₃ and two alkanes, which it binds too weakly or not at all. In rev-vdW-DF2, 7 differences between them of over 0.2 eV (0.61 on average) were 25% off, and 100% had the right sign. So rev-vdW-DF2 missed our pass mark (0.2 eV and 25%, with differences under 50% off and 85% right in sign). Trends between faces are barely tested. No measured case had a halogen, a precursor or a large ligand, or was on Mo or a compound.", "That check is of clean faces. Among spectators only two values were checked, water's binding among O on Ru and CO's barrier to burning among O on Rh (with 0.44 of a layer, against the measured 0.5), and the mean absolute error was 0.18 eV (20% of the mean size) in rev-vdW-DF2, 0.33 (37%) in r²SCAN+rVV10, 0.18 (21%) in optB88-vdW and 0.27 (30%) in RPBE. These are too few for a pass.", "A lower arrangement may exist. A fragment that is no step's reactant has seldom had such a start.", "Of 161 random states and tops on covered faces, a search twice as long from another seed found one lower by over 0.1 eV for 29 (18%), by 1.12 eV at most, and only a higher one for 25. It found one for 1 of the 2 that had none.", "In 14 random cases with no spin in the narrower cells, VASP's r²SCAN+rVV10 gave the saddles' heights over their two ends within 0.008 eV of this program's on average (1.0% of their mean size), and 0.04 eV at worst."], "search": "The learned potential PET-MAD relaxed 56 starts, and then 56 changes to the lowest. The starts brought the free molecule down onto the layer or into a hole in it, or took its poses from the clean face, so a lower form may lie behind a barrier. Another learned potential relaxed the lowest again. DFT relaxed 5 of the proposed structures.", "reaction": "SiH2Cl2(g) → SiH2Cl2*", "its_energy_eV": {"covered": {"rev-vdW-DF2": -0.52, "r²SCAN+rVV10": -0.65, "optB88-vdW": -0.48, "RPBE": 0.55, "range": "1.20 eV, 218% of their mean size (0.17 eV without RPBE)", "signs": "differ, but only by RPBE's"}, "clean": {"rev-vdW-DF2": -0.4, "r²SCAN+rVV10": -0.42, "optB88-vdW": -0.49, "RPBE": 0.21}}, "rise_from_the_clean_face_eV": {"rev-vdW-DF2": -0.12, "r²SCAN+rVV10": -0.23, "optB88-vdW": 0.01, "RPBE": 0.34, "range": "0.57 eV, 326% of their mean size (0.24 eV without RPBE)", "signs": "differ, but only by RPBE's"}, "entrance": "PET-MAD pressed the molecule through the layer onto the slab and lifted it off in several ways, and DFT relaxed only the highest point of the lowest one or two, with the height of its centre held and springs that keep its bonds from stretching far, which can raise it. A point whose layer then moved by over 0.8 Å is passed over, so the easiest way in may be lower. It lay 5.9 Å from the slab, and at -0.17 eV against the free molecule in rev-vdW-DF2. So no clear barrier over the gas was seen, but the potential may hide one further in. The layer moved by up to 0.3 Å in that relaxation, so a point further in may lie higher.", "in_rev-vdW-DF2": {"bonded": "Si to 1 Ni and 2 Si; H to 1 Ni", "bonded_on_the_clean_face": "no bond to the slab", "bonds_to_the_slab_Å": {"Si2–Ni(s)": [2.35], "Si2–Si(s)": [2.65, 2.9], "H3–Ni(s)": [1.53]}, "own_bonds_Å": {"Cl1–Si2": 2.12, "Si2–H3": 1.79, "Si2–H4": 1.52, "Si2–Cl5": 2.12}, "bader_charge_e": -0.23, "bader_charges_e": {"Cl1": -0.73, "Si2": 2.15, "H3": -0.3, "H4": -0.6, "Cl5": -0.74}, "work_function_eV": {"the_layer_alone": 3.85, "with_it": 4.19}, "wavenumbers_cm-1": "52 57 84 105 112 185 262 429 445 498 648 713 786 1786 1919", "to_the_nearest_spectators_Å": ["H3–H(l) 2.02", "Cl5–H(l) 2.79", "Cl5–H(l) 2.93"], "structure_Å": "Cl1 0.00 0.00 3.09; Si2 1.68 0.61 1.96; H3 2.16 -1.03 1.42; H4 1.35 2.08 1.76; Cl5 3.22 0.58 3.41; Si(s) -0.14 0.40 -0.30; Ni(s) 1.90 -0.62 -0.03; Si(s) 3.28 1.25 -0.05; H(l) 2.85 -2.28 2.85; H(l) 4.22 3.04 2.56; H(l) 5.07 -1.26 2.11"}, "notes": ["Some of the clean face's values are from a cell of another width.", "SiH2Cl2* is bound differently on the clean face (no bond to the slab), so the two faces' values are of unlike states."], "run_times": ["a search for a fragment's layers with the learned potential PET-MAD (190 atoms): 1,984 s on 16 vCPUs (AMD EPYC).", "anneals by molecular dynamics, and relaxations with a learned potential, and not DFT (162 atoms): 159 s on one shared H100.", "relaxations with a learned potential, and not DFT, 2 runs (162 to 167 atoms): 2 to 3 s each on one shared H100.", "rev-vdW-DF2 relaxation of a slab in our DFT code, 9 runs (162 to 167 atoms): 160 to 1,012 s each on 16 vCPUs (AMD EPYC, Intel Xeon).", "rev-vdW-DF2 single point on a slab in our DFT code, with a search for lower electronic states, 7 runs (162 to 167 atoms): 69 to 2,066 s each on 16 vCPUs (AMD EPYC, Intel Xeon).", "a search for a fragment's poses with the learned potential PET-MAD (125 atoms): 690 s on 16 vCPUs (AMD EPYC).", "a search for a fragment's poses among spectators with the learned potential PET-MAD (167 atoms): 2,536 s on 16 vCPUs (Intel Xeon).", "r²SCAN+rVV10 single point on a slab in our DFT code, with a search for lower electronic states, 4 runs (162 to 167 atoms): 234 to 810 s each on 16 vCPUs (AMD EPYC, Intel Xeon).", "optB88-vdW single point on a slab in our DFT code, with a search for lower electronic states, 4 runs (162 to 167 atoms): 122 to 252 s each on 16 vCPUs (AMD EPYC, Intel Xeon).", "RPBE single point on a slab in our DFT code, with a search for lower electronic states, 4 runs (162 to 167 atoms): 87 to 149 s each on 16 vCPUs (AMD EPYC, Intel Xeon).", "rev-vdW-DF2 force constants of an adsorbate by finite differences in our DFT code (167 atoms): 1,244 s on 16 vCPUs (AMD EPYC).", "rev-vdW-DF2 relaxation with a molecule's height held in our DFT code, with the learned potential PET-MAD choosing the steps, 2 runs (167 atoms): 98 to 128 s each on 16 vCPUs (AMD EPYC)."]}